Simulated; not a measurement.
{"formula": "PbSbO(PO4)", "space_group": "P-1", "property": "Mössbauer parameters", "of": {"nucleus": "121Sb"}, "method": {"name": "r²SCAN", "program": "dft", "known_error": "In our tests its isomer shifts missed 16 measured ones by 0.5 mm/s on average, and its quadrupole couplings missed 83 measured ones of various elements, three of them Sb's, by 10% in the median."}, "notes": ["The parameters are for atoms at rest. Velocities are for the γ ray of 37.13 keV. The coupling is eQVzz, for the ground level's tabulated quadrupole moment Q of −543 mb (Stone, IAEA, INDC(NDS)-0833, 2021).", "The isomer shift is against InSb, from the density at the nucleus by a straight line that is fitted to the measured shifts of 16 sites. In our tests that line put InSb itself at +0.47 mm/s, and not at zero. How well it ranks similar crystals hasn't been tested.", "Spin–orbit coupling is left out, which can move the gradients at and beside Pb and Sb. In our tests it moved some heavy elements' by next to nothing, and Bi's in Bi₂Se₃ by over half.", "The remaining notes are on the crystal's structure and ground state.", "The gap in r²SCAN is typically 20 to 30% too narrow, by our tests.", "With spin–orbit coupling a gap in r²SCAN is usually too narrow, so it needn't be nearer the real one than the gap without."], "structure": {"cell": {"a": 6.009, "b": 6.804, "c": 6.875, "alpha": 105.19, "beta": 105.23, "gamma": 108.03}, "sites": [["Pb", "2i", 0.1597, 0.3331, 0.1394], ["Sb", "2i", 0.3866, 0.9518, 0.7367], ["P", "2i", 0.184, 0.3612, 0.6688], ["O", "2i", 0.0018, 0.6247, 0.2161], ["O", "2i", 0.0385, 0.1951, 0.4297], ["O", "2i", 0.2707, 0.9438, 0.9821], ["O", "2i", 0.3356, 0.5879, 0.666], ["O", "2i", 0.3721, 0.2831, 0.7947]], "relaxed_in": "r²SCAN", "starting_structure": "a guess, made by putting other elements into another crystal's structure, and relaxing or resizing it with learned potentials"}, "values": {"sites": {"Sb": {"isomer_shift_mm_per_s": -6.11, "quadrupole_coupling_mm_per_s": 19.44, "Vzz_1e21_V_per_m2": -44.3, "asymmetry": 0.27, "Vzz_axis": "towards a neighbouring O"}}}, "ground_state": {"method": "r²SCAN", "program": "dft", "energy_above_hull_meV_per_atom": 1, "magnetic_order": "none"}, "notes_on_the_results": {"notes": ["By Löwdin's projections, Sb's valence shell holds 1.75 s and 1.78 p electrons, of which the p orbital along the axis of Vzz holds 0.79 electrons, and the two across it 0.50 each on average. These counts move charge from anions to cations, so they compare only between sites with like neighbours, and to about 0.03 electron. In our tests such counts followed large changes of a gradient, but not always those of about 10%. In a few test crystals an s electron was worth about −19 mm/s of shift, and a p electron +1."]}, "run_times": {"this_property": ["r²SCAN single point with electric field gradients (16 atoms, 180 k-points): 9 s on 16 vCPUs (AMD EPYC).", "r²SCAN single point (16 atoms, 180 k-points): 14 s on 16 vCPUs (AMD EPYC).", "Together these used 6.1 vCPU-minutes."]}}